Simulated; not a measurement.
{"formula": "Zn2TeSe", "space_group": "P3m1", "property": "Seebeck coefficient against doping and temperature", "of": {"carriers": "electrons"}, "method": {"name": "Boltzmann equation at a constant relaxation time, on r²SCAN's bands with spin–orbit coupling and without rVV10", "program": "The DFT code and BoltzTraP2 26.3.1", "known_error": "In our tests on 18 doped crystals with gaps under 1 eV in r²SCAN, it missed 76 measured coefficients by 24 μV/K in the median, and nine in ten by under 100."}, "notes": ["BoltzTraP2 interpolated the bands from 133 k-points that symmetry leaves distinct, and misses further points near the edges by about 1 meV.", "Each mass is that of one parabolic band with as many electrons and the same conductivity or Seebeck coefficient. Those are of the electrons alone, and count the undoped crystal's own among them.", "The values without an axis are for grains of all orientations side by side.", "While one sign of carrier conducts, the coefficient depends on how the relaxation time changes with energy, and not on its length. The second set of values has scattering in proportion to the density of states, which in doped crystals missed measurements by more, nearly always falling short, and sometimes had the wrong sign.", "The highest power factor is sought among the dopings of 10¹⁷ to 10²¹ per cm³ that give the coefficient the carriers' own sign, and leave the Fermi level within 0.5 eV of the gap.", "Doping only moves the Fermi level in the static crystal's bands, which is crude at 10²¹ per cm³. Phonon drag and polarons are left out, and whether the crystal can be so doped or so heated isn't calculated.", "The remaining notes are on the crystal's structure and ground state.", "Without spin–orbit coupling, a narrow gap in r²SCAN+rVV10 of a compound of Sb, Te, Hg or Tl can be too wide as well as too narrow.", "With spin–orbit coupling a gap in r²SCAN+rVV10 is usually too narrow, so it needn't be nearer the real one than the gap without."], "caution": "Some of these results are doubtful; see the notes after them.", "values": {"net_doping_per_cm3": [1e+18, 1e+19, 1e+20, 1e+21], "seebeck_coefficient_microvolt_per_K": {"300 K": [-242, -88, -25, null], "600 K": [-334, -155, -50, null], "900 K": [-382, -205, -74, null]}, "seebeck_coefficient_with_scattering_by_density_of_states_microvolt_per_K": {"300 K": [-191, -51, -6, null], "600 K": [-276, -103, -13, null], "900 K": [-325, -144, -24, null]}, "seebeck_coefficient_by_axis_microvolt_per_K": {"a": {"300 K": [-243, -89, -26, null], "600 K": [-336, -157, -53, null], "900 K": [-381, -208, -78, null]}, "c": {"300 K": [-240, -86, -22, null], "600 K": [-330, -151, -44, null], "900 K": [-382, -198, -65, null]}}, "conductivity_over_relaxation_time_1e18_per_ohm_m_s": {"300 K": [0.19, 1.7, 12, null], "600 K": [0.17, 1.6, 12, null], "900 K": [0.16, 1.5, 12, null]}, "conductivity_over_relaxation_time_by_axis_1e18_per_ohm_m_s": {"a": {"300 K": [0.19, 1.7, 13, null], "600 K": [0.17, 1.6, 12, null], "900 K": [0.16, 1.5, 12, null]}, "c": {"300 K": [0.2, 1.8, 11, null], "600 K": [0.18, 1.7, 11, null], "900 K": [0.16, 1.5, 10, null]}}, "undoped_seebeck_coefficient_microvolt_per_K": {"600 K": -315, "900 K": -236}, "undoped_seebeck_coefficient_with_scattering_by_density_of_states_microvolt_per_K": {"600 K": -634, "900 K": -443}, "undoped_seebeck_coefficient_by_axis_microvolt_per_K": {"a": {"600 K": -184, "900 K": -147}, "c": {"600 K": -679, "900 K": -482}}, "undoped_conductivity_over_relaxation_time_1e18_per_ohm_m_s": {"600 K": 0.0014, "900 K": 0.031}, "undoped_conductivity_over_relaxation_time_by_axis_1e18_per_ohm_m_s": {"a": {"600 K": 0.0015, "900 K": 0.034}, "c": {"600 K": 0.0011, "900 K": 0.025}}, "undoped_carriers_of_each_sign_per_cm3": {"600 K": 5700000000000000.0, "900 K": 1.4e+17}, "fermi_level_above_the_conduction_band_bottom_eV": {"300 K": [0.0, 0.11, 0.43, null], "600 K": [-0.07, 0.09, 0.42, null], "900 K": [-0.16, 0.05, 0.41, null]}, "conductivity_mass_in_electron_masses": {"300 K": [0.15, 0.16, 0.23, null], "600 K": [0.16, 0.17, 0.24, null], "900 K": [0.18, 0.18, 0.24, null]}, "seebeck_mass_in_electron_masses": {"300 K": [0.14, 0.14, 0.18, null], "600 K": [0.14, 0.15, 0.18, null], "900 K": [0.15, 0.15, 0.18, null]}, "highest_power_factor_over_relaxation_time_1e10_W_per_m_K2_s": {"300 K": 1.4, "600 K": 4.0, "900 K": 7.2}, "doping_at_that_power_factor_per_cm3": {"300 K": 4e+18, "600 K": 1e+19, "900 K": 3e+19}, "seebeck_coefficient_at_that_power_factor_microvolt_per_K": {"300 K": -133, "600 K": -133, "900 K": -133}, "gap_of_these_bands_eV": 0.77}, "structure": {"cell": {"a": 4.139, "c": 6.809}, "sites": [["Zn", "1a", 0, 0, 0], ["Zn", "1b", "1/3", "2/3", 0.4679], ["Te", "1a", 0, 0, 0.613], ["Se", "1b", "1/3", "2/3", 0.1092]], "relaxed_in": "r²SCAN+rVV10", "starting_structure": "a calculated one from the Alexandria database"}, "ground_state": {"method": "r²SCAN+rVV10", "program": "dft", "energy_above_hull_meV_per_atom": 36, "magnetic_order": "none"}, "notes_on_the_results": {"notes": ["The bands have a gap of 0.77 eV, against a gap of 1.03 eV without spin–orbit coupling.", "Within 0.3 eV of their bottom, the conduction bands have minima at Γ (one valley).", "The undoped values hang on the gap, and the coefficient above all on the assumption that electrons and holes have the same relaxation time. At 600 K they hold only for a perfect crystal, since a real one's defects can outnumber so few carriers. At 300 K the gap is too wide for the sums to give them.", "A null Seebeck coefficient at one doping is where the Fermi level would lie over 0.5 eV beyond the gap, which wasn't calculated.", "The remaining notes are on the crystal's structure and ground state.", "Another structure of this formula, one from Alexandria in space group I-42d, lies 22 meV per atom below the crystal."]}, "run_times": {"this_property": ["r²SCAN single point, 2 runs (4 atoms): 5 s (144 k-points) and 7 s (450 k-points) on 4 vCPUs (AMD EPYC).", "r²SCAN single point with band energies, 2 runs (4 atoms, 144 k-points): 5 s (bands at 4 k-points) and 9 s (bands at 82 k-points) on 4 vCPUs (AMD EPYC).", "r²SCAN+SOC single point with band energies, 4 runs (4 atoms, 144 k-points): from 14 s (bands at 11 k-points) to 23 s (bands at 54 k-points) on 4 vCPUs (AMD EPYC), summing to 78 s.", "BoltzTraP2, band interpolation and Boltzmann transport (4 atoms, 8 bands, 133 irreducible k-points): 10 s on 4 vCPUs (AMD EPYC).", "BoltzTraP2, band interpolation and search for valleys (4 atoms, 8 bands, 133 irreducible k-points): 13 s on 4 vCPUs (AMD EPYC).", "Together these used 8.5 vCPU-minutes."]}}